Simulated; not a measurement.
{"formula": "WSeS", "space_group": "P-6m2", "property": "point defect", "of": {"defect": "interstitial H"}, "method": {"name": "HSE06 supercell at one k-point, with the atoms held where r²SCAN+rVV10 left them after a search in PBEsol, and corrected for its size", "program": "VASP 6.6.1, with our DFT code for the band gap and the permittivities, and pydefect 0.10.1 for the correction", "known_error": "Hydrogen's levels were 0.09 eV from measured ones on average in eight semiconductors."}, "notes": ["Charges from +1 to −1 were calculated, in a supercell of 54 atoms whose images lie 9.7 Å apart. There, at one mean-value k-point, away from Γ, VASP relaxed 13 defect structures with PBEsol, and then, with r²SCAN+rVV10, the best at each charge that the defect held. A relaxation stops, often at its first step in the second functional, once it is predicted to gain under 4 meV more in the first or 8 meV in the second, and that gain is counted. One that runs out of steps may have up to 50 meV left. The size correction (after Kumagai and Oba) uses a static permittivity of 6.0 to 14.1 by axis.", "Only its likeliest places were calculated, so a lower one may have been missed. Only the nearest neighbours are listed, so longer bonds may be left out.", "A shallow level's depth isn't the hybrid's own, since the model takes its mass and permittivity from the study in r²SCAN.", "The remaining notes are on the crystal's structure and ground state.", "With spin–orbit coupling a gap in r²SCAN+rVV10 is usually too narrow, so it needn't be nearer the real one than the gap without."], "caution": "The crystal's structure or ground state is in some doubt; see the notes after the results.", "values": {"host_band_gap_eV": 1.18, "stable_charges": [1, 0], "transition_levels": [{"charges": "+1/0", "above_valence_band_eV": 1.12, "below_conduction_band_eV": 0.05, "kind": "shallow donor"}]}, "structure": {"cell": {"a": 3.232, "c": 12.826}, "sites": [["W", "1a", 0, 0, 0], ["W", "1d", "1/3", "2/3", 0.5], ["Se", "2g", 0, 0, 0.3682], ["S", "2h", "1/3", "2/3", 0.1203]], "relaxed_in": "r²SCAN+rVV10", "starting_structure": "a calculated one from the Alexandria database"}, "ground_state": {"method": "r²SCAN+rVV10", "program": "our DFT code", "energy_above_hull_meV_per_atom": 13, "magnetic_order": "none"}, "notes_on_the_results": {"notes": ["VASP then ran HSE06 on two of the defect's structures and on the perfect cell, with the atoms held. Those are the states that were stable in r²SCAN or might become so, and the hybrid hasn't tested any other charge. The valence-band top is the perfect cell's highest level, moved by r²SCAN's step from its k-point to the true top, and the gap of 1.2 eV is HSE06's by our DFT code. These values leave out spin–orbit coupling, which narrows the ground state's gap by 0.11 eV.", "As the Fermi level rises through the gap, the defect's charge goes from +1 to 0. (+1/0) is shallow: no deeper state of its electron was found, and a hydrogen-like model with a calculated band mass of 0.44 free-electron masses binds it by roughly 0.053 eV. No negative state was found to be stable in the gap.", "Counting from the valence-band top, the study from r²SCAN+rVV10's energies, in the same gap, has (+1/0) shallow, about 0.053 eV from the conduction-band bottom by a hydrogen-like model.", "At a charge of +1, it has 3 W at 1.87 to 1.90 Å.", "The remaining notes are on the crystal's structure and ground state.", "The crystal's relaxation began in space group P3m1 with 6 atoms in the primitive cell, and ended within 0.03 Å of the higher symmetry of space group P-6m2.", "At its size, the gap in r²SCAN+rVV10 is typically 20 to 40% too narrow, by our tests, and can be under half the real one."]}, "run_times": {"this_property": ["Our DFT code, r²SCAN single point, 2 runs (6 atoms): 5 s (98 k-points) and 6 s (432 k-points) on 4 vCPUs (AMD EPYC).", "Our DFT code, r²SCAN single point with band energies, 3 runs (6 atoms): from 6 s (243 k-points, bands at 4 k-points) to 14 s (300 k-points, bands at 124 k-points) on 4 vCPUs (AMD EPYC), summing to 28 s.", "Our DFT code, HSE06 single point with band energies (6 atoms, 243 k-points, bands at 1 k-point): 45 s on 16 vCPUs (AMD EPYC).", "Our DFT code, HSE06 single point (6 atoms, 243 k-points): 25 s on 16 vCPUs (AMD EPYC).", "Our DFT code, r²SCAN DFPT Γ-point phonons, permittivity and Born charges with their ground state (6 atoms, 300 k-points, further k-points of its own for the field's response): 20 s on 16 vCPUs (AMD EPYC).", "pydefect, finite-size charge corrections, 19 runs: 2 to 6 s each on 4 vCPUs, summing to 46 s.", "Its runs, timed or not, include those on the perfect crystal, and the semilocal search for the defect's structures."]}}